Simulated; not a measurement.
{"formula": "La5Zn2N2", "space_group": "Ima2", "property": "relaxed structure and formation energy", "method": {"name": "r²SCAN+rVV10", "program": "dft"}, "notes": ["A learned potential took the relaxation's first steps, and DFT finished it. No distortion of lower symmetry was looked for, except any that an order of spins or orbitals brings, so the crystal may be unstable against one.", "The hull is built from a list of measured and predicted phases of these elements, in the same method. Most of those were relaxed by a learned potential and then loosely by DFT, which in a few left the potential's cell as it was.", "The states at the Fermi level are averaged over about 0.1 eV.", "A label such as La1 counts that element's sites, in the structure's order.", "The formation energy is relative to double hcp La, hcp Zn and N₂ molecules.", "Our list of phases has no other structure of this formula, so none was compared."], "structure": {"cell": {"a": 18.638, "b": 7.32, "c": 7.087}, "sites": [["La", "4b", 0.25, 0.1228, 0], ["La", "8c", 0.0118, 0.2453, 0.1502], ["La", "8c", 0.1399, 0.5478, 0.9191], ["Zn", "8c", 0.102, 0.5173, 0.3966], ["N", "4a", 0, 0, 0.4032], ["N", "4b", 0.25, 0.0865, 0.3463]], "relaxed_in": "r²SCAN+rVV10", "before_relaxation": {"source": "a calculated one from the Alexandria database", "space_group": "Ima2", "cell": {"a": 18.712, "b": 7.373, "c": 7.137}, "sites": [["La", "4b", 0.25, 0.1286, 0], ["La", "8c", 0.0119, 0.2455, 0.1426], ["La", "8c", 0.1395, 0.5482, 0.9114], ["Zn", "8c", 0.1023, 0.519, 0.3873], ["N", "4a", 0, 0, 0.3952], ["N", "4b", 0.25, 0.0851, 0.3416]]}}, "values": {"formation_energy_eV_per_atom": -0.796, "energy_above_hull_meV_per_atom": 89, "cohesive_energy_eV_per_atom": 4.59, "band_gap_eV": 0.0, "states_at_fermi_level_per_eV_per_atom": 0.66, "unenhanced_sommerfeld_coefficient_mJ_per_K2_per_mol_of_atoms": 1.56, "density_g_per_cm3": 5.86, "volume_Å3_per_atom": 26.86, "magnetic_order": "none", "dimensions_of_bonding": 3, "is_polar": true, "nearest_neighbours_Å": {"La–N": 2.33, "La–Zn": 3.03}, "neighbours": {"La1": "2 N at 2.39 and 2.47 Å (123° apart), 2 Zn at 3.03 Å and 6 La (2 at 3.77, 2 at 3.82 and 2 at 4.00 Å)", "La2": "2 N at 2.55 and 2.57 Å (170° apart), 4 Zn at 3.12 to 3.25 Å and 8 La at 3.54 to 3.75 Å", "La3": "2 N at 2.33 and 2.63 Å (144° apart), 3 Zn (1 at 3.26, 1 at 3.46 and 1 at 3.78 Å) and 6 La at 3.60 to 3.82 Å", "Zn": "8 La at 3.03 to 3.78 Å", "N1": "6 La (2 at 2.55, 2 at 2.57 and 2 at 2.63 Å) [NLa₆ octahedron, angles 88 to 94°]", "N2": "4 La (2 at 2.33, 1 at 2.39 and 1 at 2.47 Å) [NLa₄ tetrahedron, angles 105 to 123°]"}, "shortest_distances_of_other_pairs_Å": {"Zn–Zn": 3.81}, "lowest_mixture_of_other_formulas": [{"formula": "La3ZnN", "space_group": "Pnma", "share_of_atoms": 0.684, "formation_energy_eV_per_atom": -0.817, "structure_is_from": "OQMD"}, {"formula": "La6N5", "space_group": "C2/m", "share_of_atoms": 0.188, "formation_energy_eV_per_atom": -1.466, "structure_is_from": "Alexandria"}, {"formula": "LaZn2", "space_group": "Imma", "share_of_atoms": 0.128, "formation_energy_eV_per_atom": -0.393, "structure_is_from": "the Materials Project"}], "energy_above_that_mixture_meV_per_atom": 89}, "notes_on_the_results": {"notes": ["No lower state came from starting with parallel spins. The first, coarse run had moments, which died in the relaxation."], "on_the_method": {"known_error": "On compounds with a large volume per atom in our tests, it missed measured formation enthalpies by 0.06 eV per atom and volumes by 1.7% on average. Its competing phases and elements may have used any of our builds. Put on one zero, their energies agreed within 0.13 meV per atom in nine of ten, but about one magnetic run in fifty ended in another state."}}, "run_times": {"relaxation_and_ground_state": ["The learned potential PET-MAD, first guess at the structure, which DFT may not use (18 atoms): 12 s on 4 vCPUs (Intel Xeon).", "r²SCAN+rVV10 single point (18 atoms, 24 k-points, spin-polarised): 2.3 min on 4 vCPUs (Intel Xeon).", "r²SCAN+rVV10 single point, 4 runs (18 atoms): from 18 s (75 k-points, light settings) to 24 s (75 k-points, spin-polarised, light settings) on 16 vCPUs, summing to 88 s.", "r²SCAN+rVV10 relaxation (18 atoms, 96 k-points, spin-polarised, 7 steps): 93 s on 16 vCPUs (AMD EPYC).", "r²SCAN+rVV10 single point with band energies (18 atoms, 120 k-points, bands at 108 k-points): 56 s on 16 vCPUs (AMD EPYC).", "Together these used 73 vCPU-minutes."]}}